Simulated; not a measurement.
{"formula": "Ba4AlSbO8", "space_group": "Cmmm", "property": "phonon spectrum", "method": {"name": "harmonic phonons by finite displacements in r²SCAN", "program": "The DFT code for the forces and phonopy 4.13 for the interpolation, with our own scripts for the force constants and sums", "known_error": "In our tests of r²SCAN on insulators without moments, the highest optical frequency at Γ, without any longitudinal shift, was typically 1.3% from the measured one (91 crystals) and the entropy at 298 K 1.2% (62), with nine in ten within about 6 and 4%, but one soft polar mode was 30% too low."}, "notes": ["The force constants are from frozen waves at 6 distinct wavevectors, on a superlattice that is at least 11 Å across.", "The LO–TO splitting is from Born charges and ε∞ found by perturbation theory with r²SCAN.", "The sums over the modes are given whether or not the crystal survives to each temperature, and leave out anharmonicity and thermal expansion.", "An instability between the calculated wavevectors could be missed, as could a weak one to a uniform strain.", "The Debye temperature is that of a Debye spectrum with the same mean frequency, and can lie far from the usual one, which rests on the sound waves.", "The dispersion's lines are in the reciprocal axes of the conventional cell, and run from Γ up to the wave that doubles the primitive cell. A point with * is interpolated, which is least sure for the lowest branches, and can make a real mode imaginary. At ζ = 0 the longitudinal modes have their shift for that direction.", "Wavevectors q are in the reciprocal axes of the conventional cell. After ≡ comes the shortest equivalent one.", "The values leave out spin–orbit coupling.", "The remaining notes are on the crystal's structure and ground state.", "The gap in r²SCAN is typically 20 to 30% too narrow, by our tests."], "values": {"has_imaginary_modes": false, "highest_frequency_cm-1": 687, "optical_frequencies_at_gamma_cm-1": [87, 92, 95, 109, 109, 117, 128, 129, 158, 159, 160, 171, 174, 195, 197, 226, 236, 268, 268, 286, 286, 292, 306, 307, 320, 379, 384, 385, 390, 390, 441, 444, 453, 497, 538, 539, 590, 591, 687], "frequencies_at_zone_boundary_cm-1": {"q = (1, 0, 0) ≡ (0, 1, 0)": [47, 48, 80, 81, 89, 98, 109, 113, 116, 126, 128, 144, 156, 162, 170, 188, 195, 197, 230, 233, 274, 274, 283, 284, 306, 307, 316, 318, 382, 383, 388, 389, 390, 444, 448, 453, 522, 581, 591, 591, 610, 687], "q = (0, 0, 1/2)": [63, 65, 77, 85, 86, 103, 105, 106, 116, 123, 126, 142, 175, 176, 191, 204, 205, 222, 223, 249, 251, 271, 277, 285, 324, 328, 336, 351, 368, 372, 398, 412, 439, 464, 496, 497, 509, 531, 539, 557, 662, 676], "q = (1/2, 1/2, 0)": [73, 74, 75, 84, 98, 100, 100, 117, 119, 120, 128, 138, 171, 175, 194, 201, 208, 217, 218, 242, 255, 275, 278, 289, 324, 330, 339, 349, 366, 373, 377, 425, 432, 443, 447, 521, 529, 534, 554, 558, 662, 677], "q = (1/2, 1/2, 1/2)": [75, 76, 90, 95, 102, 103, 103, 109, 111, 119, 146, 160, 172, 174, 194, 195, 198, 234, 240, 243, 295, 295, 304, 310, 310, 312, 312, 350, 354, 365, 401, 431, 448, 454, 458, 488, 516, 550, 600, 602, 646, 649], "q = (1, 0, 1/2) ≡ (0, 1, 1/2)": [78, 85, 87, 88, 90, 91, 112, 112, 120, 130, 131, 136, 171, 176, 184, 198, 204, 210, 212, 244, 259, 278, 279, 287, 323, 336, 340, 349, 362, 367, 371, 400, 432, 436, 450, 531, 534, 543, 558, 560, 664, 675]}, "dispersion_cm-1": {"(ζ, 0, 0)": {"ζ = 0": [0, 0, 0, 92, 95, 96, 109, 109, 117, 128, 129, 158, 160, 171, 174, 182, 195, 197, 229, 236, 268, 283, 286, 286, 292, 307, 320, 379, 384, 385, 389, 390, 441, 444, 453, 497, 499, 538, 539, 590, 629, 687], "ζ = 1/2*": [65, 76, 84, 87, 94, 95, 99, 115, 120, 123, 132, 134, 171, 175, 194, 199, 209, 212, 223, 243, 254, 275, 277, 289, 324, 331, 339, 348, 366, 373, 375, 422, 428, 437, 478, 513, 528, 529, 555, 558, 662, 677], "ζ = 1": [47, 48, 80, 81, 89, 98, 109, 113, 116, 126, 128, 144, 156, 162, 170, 188, 195, 197, 230, 233, 274, 274, 283, 284, 306, 307, 316, 318, 382, 383, 388, 389, 390, 444, 448, 453, 522, 581, 591, 591, 610, 687]}, "(0, ζ, 0)": {"ζ = 0": [0, 0, 0, 87, 92, 95, 109, 110, 117, 128, 129, 158, 159, 160, 171, 195, 197, 211, 226, 236, 268, 268, 286, 286, 306, 307, 320, 322, 379, 384, 385, 389, 390, 441, 453, 460, 522, 539, 590, 591, 640, 687], "ζ = 1/2*": [30, 31, 64, 87, 88, 96, 98, 112, 124, 125, 126, 151, 157, 160, 182, 183, 197, 202, 231, 234, 270, 271, 285, 285, 307, 307, 318, 319, 380, 384, 390, 390, 399, 426, 453, 455, 525, 556, 591, 591, 629, 687], "ζ = 1": [47, 48, 80, 81, 89, 98, 109, 113, 116, 126, 128, 144, 156, 162, 170, 188, 195, 197, 230, 233, 274, 274, 283, 284, 306, 307, 316, 318, 382, 383, 388, 389, 390, 444, 448, 453, 522, 581, 591, 591, 610, 687]}, "(0, 0, ζ)": {"ζ = 0": [0, 0, 0, 87, 92, 95, 109, 117, 119, 128, 129, 158, 159, 171, 174, 183, 195, 197, 226, 237, 268, 284, 286, 286, 292, 306, 320, 379, 384, 385, 389, 390, 441, 444, 453, 497, 500, 538, 539, 591, 628, 687], "ζ = 1/4*": [36, 40, 78, 81, 89, 100, 105, 108, 111, 128, 137, 141, 166, 173, 187, 198, 201, 207, 231, 244, 257, 269, 275, 296, 301, 316, 344, 357, 369, 385, 392, 400, 441, 452, 488, 497, 500, 523, 539, 581, 644, 683], "ζ = 1/2": [63, 65, 77, 85, 86, 103, 105, 106, 116, 123, 126, 142, 175, 176, 191, 204, 205, 222, 223, 249, 251, 271, 277, 285, 324, 328, 336, 351, 368, 372, 398, 412, 439, 464, 496, 497, 509, 531, 539, 557, 662, 676]}}, "density_of_states": {"bin_width_cm-1": 40, "percent_of_modes": [0, 5, 15, 8, 10, 7, 6, 10, 5, 8, 5, 4, 3, 4, 4, 1, 3, 1]}, "mean_frequency_cm-1": 290, "mean_frequency_by_element_cm-1": {"Ba": 114, "Al": 332, "Sb": 244, "O": 378}, "debye_temperature_of_the_mean_frequency_K": 556, "widest_gap_cm-1": 0, "zero_point_energy_meV_per_atom": 53.9, "vibrational_free_energy_meV_per_atom": {"50 K": 54, "100 K": 51, "200 K": 39, "298 K": 19, "600 K": -83, "1000 K": -275}, "vibrational_entropy_J_per_K_mol_atoms": {"50 K": 2.0, "100 K": 6.8, "200 K": 16.4, "298 K": 24.0, "600 K": 39.7, "1000 K": 52.0}, "isochoric_heat_capacity_J_per_K_mol_atoms": {"50 K": 4.3, "100 K": 10.1, "200 K": 17.3, "298 K": 20.6, "600 K": 23.7, "1000 K": 24.5}, "isochoric_specific_heat_at_298_K_J_per_g_K": 0.35, "mean_on_site_force_constant_N_per_m": {"Ba": 123, "Al": 203, "Sb": 567, "O": 155}, "rms_displacement_along_one_axis_at_298_K_Å": {"Ba": 0.078, "Al": 0.078, "Sb": 0.058, "O": 0.085}, "rms_displacement_along_one_axis_at_0_K_Å": {"Ba": 0.035, "Al": 0.048, "Sb": 0.028, "O": 0.058}, "rms_displacement_by_axis_at_298_K_Å": {"Ba": {"a": 0.08, "b": 0.073, "c": 0.08}, "Al": {"a": 0.084, "b": 0.067, "c": 0.082}, "Sb": {"a": 0.057, "b": 0.059, "c": 0.057}, "O": {"a": 0.086, "b": 0.083, "c": 0.086}}}, "structure": {"cell": {"a": 5.702, "b": 13.236, "c": 5.696}, "sites": [["Ba", "4i", 0, 0.3521, 0], ["Ba", "4j", 0, 0.1441, 0.5], ["Al", "2a", 0, 0, 0], ["Sb", "2c", 0.5, 0, 0.5], ["O", "4i", 0, 0.1434, 0], ["O", "4j", 0, 0.3487, 0.5], ["O", "8o", 0.2512, 0, 0.2513]], "relaxed_in": "r²SCAN", "starting_structure": "a calculated one, made by putting other elements into a structure from the Materials Project or the Crystallography Open Database and relaxing it with the learned potential PET-OMat"}, "ground_state": {"method": "r²SCAN", "program": "dft", "energy_above_hull_meV_per_atom": 0, "magnetic_order": "none"}, "notes_on_the_results": {"notes": ["The optical frequencies at Γ are without the shift of the longitudinal modes, which takes none above the highest.", "The zone's boundary is listed only where a wave doubles the cell. The softest mode there has 60% of its kinetic energy on Ba, 19% on Sb and 18% on O, and moves the atoms mostly along a.", "The spectrum has no gap wider than 6 cm⁻¹."]}, "run_times": {"this_property": ["r²SCAN single point, 65 runs: from 11 s (14 atoms, 48 k-points) to 35 s (28 atoms, 24 k-points) on 4 vCPUs (AMD EPYC), summing to 29 min.", "r²SCAN DFPT permittivity and Born charges with their ground state (14 atoms, 48 k-points, further k-points of its own for the field's response): 9 s on 16 vCPUs (AMD EPYC).", "phonopy, phonon spectrum and thermal properties from given force constants (14 atoms): 9 s on 4 vCPUs (Intel Xeon).", "phonopy, phonon density of states from given force constants (14 atoms): 4 s on 4 vCPUs (Intel Xeon).", "phonopy, phonon dispersion from given force constants (14 atoms): 2 s on 4 vCPUs (Intel Xeon).", "Together these used 2.0 vCPU-hours."]}}